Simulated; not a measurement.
{"series": "The ions of MoO2Fₙ, in the gas", "what_changes": "the number of F ligands, n", "about": "These values are gathered from the members' own records, and the series may have further members that aren't given here. A pair of members is compared in the methods that have both. The methods disagree on it if two put it in opposite orders, each by more than any stated margin, and it's otherwise too close to tell if one is within that margin. Signs are counted likewise. A percentage is null where the mean size is within the margin. Agreement between methods doesn't show that they're right.", "quantities": [{"quantity": "the vertical ionisation energy, in eV", "methods_and_checks": ["Single points in PySCF, in a triple-zeta basis with diffuse functions (quadruple zeta for CCSD(T)), on ωB97X-D3(BJ) structures, with a shared spin–orbit shift and, unless the value is vertical, zero-point energy. A member may never have been made. The check that follows covers only the members that are marked as within it. On 24 measured vertical ionisation energies of transition metals' compounds (d⁰ and d¹⁰ halides and oxides, metallocenes and two carbonyls), ωB97M-V is off by a mean of 0.22 eV (2.3%), which passes the limit of 5% that was set beforehand, as do its trends."], "members": [{"member": "MoO2", "note": "In the reference determinant of B2GP-PLYP-D3(BJ), MoO2⁺ at the neutral's structure is a mixture of spins (⟨S²⟩ is 1.34, against 0.75 for a pure doublet), which makes B2GP-PLYP-D3(BJ) less sure.", "ωB97M-V": 8.78, "PBE0-D3(BJ)": 8.85, "r²SCAN-D4": 8.77, "B2GP-PLYP-D3(BJ)": 9.39, "CCSD(T)": 8.55}, {"member": "MoO2F", "ωB97M-V": 9.93, "PBE0-D3(BJ)": 9.93, "r²SCAN-D4": 9.75, "B2GP-PLYP-D3(BJ)": 9.48, "CCSD(T)": 9.71}, {"member": "MoO2F2", "note": "In the reference determinant of B2GP-PLYP-D3(BJ), MoO2F2⁺ at the neutral's structure is a mixture of spins (⟨S²⟩ is 0.97, against 0.75 for a pure doublet), which makes B2GP-PLYP-D3(BJ) less sure.", "ωB97M-V": 12.47, "PBE0-D3(BJ)": 12.32, "r²SCAN-D4": 12.19, "B2GP-PLYP-D3(BJ)": 13.01, "CCSD(T)": 12.62}], "agreement": {"margin": 0.05, "all methods": {"on_each_member's_sign": {"agree": 3, "disagree": 0}, "on_each_pair's_order": {"agree": 3, "disagree": 0}}, "PBE0-D3(BJ) against ωB97M-V": {"on_each_member's_sign": {"agree": 3, "disagree": 0}, "on_each_pair's_order": {"agree": 3, "disagree": 0}, "mean_difference": -0.0267, "mean_absolute_difference_as_percent_of_the_mean_size": 0.7, "mean_absolute_difference_in_changes_between_members_as_percent_of_their_mean_size": 6.0}, "r²SCAN-D4 against ωB97M-V": {"on_each_member's_sign": {"agree": 3, "disagree": 0}, "on_each_pair's_order": {"agree": 3, "disagree": 0}, "mean_difference": -0.157, "mean_absolute_difference_as_percent_of_the_mean_size": 1.5, "mean_absolute_difference_in_changes_between_members_as_percent_of_their_mean_size": 7.3}, "B2GP-PLYP-D3(BJ) against ωB97M-V": {"on_each_member's_sign": {"agree": 3, "disagree": 0}, "on_each_pair's_order": {"agree": 3, "disagree": 0}, "mean_difference": 0.233, "mean_absolute_difference_as_percent_of_the_mean_size": 5.1, "mean_absolute_difference_in_changes_between_members_as_percent_of_their_mean_size": 28.7}, "CCSD(T) against ωB97M-V": {"on_each_member's_sign": {"agree": 3, "disagree": 0}, "on_each_pair's_order": {"agree": 3, "disagree": 0}, "mean_difference": -0.1, "mean_absolute_difference_as_percent_of_the_mean_size": 1.9, "mean_absolute_difference_in_changes_between_members_as_percent_of_their_mean_size": 10.3}}}, {"quantity": "the adiabatic ionisation energy, in eV", "methods_and_checks": ["Single points in PySCF, in a triple-zeta basis with diffuse functions (quadruple zeta for CCSD(T)), on ωB97X-D3(BJ) structures, with a shared spin–orbit shift and, unless the value is vertical, zero-point energy. A member may never have been made. Each ion has the lowest form that any start reached. Other isomers weren't searched for, and may lie lower. The check that follows covers only the members that are marked as within it. On 23 measured adiabatic ionisation energies of transition metals' compounds (small oxides, carbonyls, Cp compounds and three monofluorides), ωB97M-V is off by a mean of 0.22 eV (2.9%), which passes the limit of 5% that was set beforehand, as do its trends."], "members": [{"member": "MoO2", "note": "It's within the check. In the reference determinant of B2GP-PLYP-D3(BJ), MoO2⁺ is a mixture of spins (⟨S²⟩ is 0.91, against 0.75 for a pure doublet), which makes B2GP-PLYP-D3(BJ) less sure.", "ωB97M-V": 8.63, "PBE0-D3(BJ)": 8.69, "r²SCAN-D4": 8.65, "B2GP-PLYP-D3(BJ)": 8.6, "CCSD(T)": 8.46}, {"member": "MoO2F", "ωB97M-V": 9.64, "PBE0-D3(BJ)": 9.6, "r²SCAN-D4": 9.47, "B2GP-PLYP-D3(BJ)": 9.3, "CCSD(T)": 9.51}, {"member": "MoO2F2", "note": "In the reference determinant of B2GP-PLYP-D3(BJ), MoO2F2⁺ is a mixture of spins (⟨S²⟩ is 0.94, against 0.75 for a pure doublet), which makes B2GP-PLYP-D3(BJ) less sure.", "ωB97M-V": 12.1, "PBE0-D3(BJ)": 11.97, "r²SCAN-D4": 11.86, "B2GP-PLYP-D3(BJ)": 12.55, "CCSD(T)": 12.25}], "agreement": {"margin": 0.05, "all methods": {"on_each_member's_sign": {"agree": 3, "disagree": 0}, "on_each_pair's_order": {"agree": 3, "disagree": 0}}, "PBE0-D3(BJ) against ωB97M-V": {"on_each_member's_sign": {"agree": 3, "disagree": 0}, "on_each_pair's_order": {"agree": 3, "disagree": 0}, "mean_difference": -0.0367, "mean_absolute_difference_as_percent_of_the_mean_size": 0.8, "mean_absolute_difference_in_changes_between_members_as_percent_of_their_mean_size": 5.5}, "r²SCAN-D4 against ωB97M-V": {"on_each_member's_sign": {"agree": 3, "disagree": 0}, "on_each_pair's_order": {"agree": 3, "disagree": 0}, "mean_difference": -0.13, "mean_absolute_difference_as_percent_of_the_mean_size": 1.4, "mean_absolute_difference_in_changes_between_members_as_percent_of_their_mean_size": 7.5}, "B2GP-PLYP-D3(BJ) against ωB97M-V": {"on_each_member's_sign": {"agree": 3, "disagree": 0}, "on_each_pair's_order": {"agree": 3, "disagree": 0}, "mean_difference": 0.0267, "mean_absolute_difference_as_percent_of_the_mean_size": 2.7, "mean_absolute_difference_in_changes_between_members_as_percent_of_their_mean_size": 22.8}, "CCSD(T) against ωB97M-V": {"on_each_member's_sign": {"agree": 3, "disagree": 0}, "on_each_pair's_order": {"agree": 3, "disagree": 0}, "mean_difference": -0.05, "mean_absolute_difference_as_percent_of_the_mean_size": 1.5, "mean_absolute_difference_in_changes_between_members_as_percent_of_their_mean_size": 9.2}}}, {"quantity": "the adiabatic electron affinity, in eV", "methods_and_checks": ["Single points in PySCF, in a triple-zeta basis with diffuse functions (quadruple zeta for CCSD(T)), on ωB97X-D3(BJ) structures, with a shared spin–orbit shift and, unless the value is vertical, zero-point energy. A member may never have been made. Each ion has the lowest form that any start reached. Other isomers weren't searched for, and may lie lower. The check that follows covers only the members that are marked as within it. On 36 measured adiabatic electron affinities of transition metals' compounds (mostly oxides and carbonyls, with only two halides), ωB97M-V is off by a mean of 0.20 eV (9.8%), which passes the limit of 12% that was set beforehand, as do its trends."], "members": [{"member": "MoO2", "note": "It's within the check.", "ωB97M-V": 2.09, "PBE0-D3(BJ)": 2.06, "r²SCAN-D4": 1.97, "B2GP-PLYP-D3(BJ)": 1.87, "CCSD(T)": 2.07}, {"member": "MoO2F", "ωB97M-V": 2.33, "PBE0-D3(BJ)": 2.15, "r²SCAN-D4": 2.07, "B2GP-PLYP-D3(BJ)": 2.15, "CCSD(T)": 2.3}, {"member": "MoO2F2", "ωB97M-V": 2.19, "PBE0-D3(BJ)": 2.04, "r²SCAN-D4": 1.85, "B2GP-PLYP-D3(BJ)": 1.85, "CCSD(T)": 2.02}], "agreement": {"margin": 0.05, "all methods": {"on_each_member's_sign": {"agree": 3, "disagree": 0}, "on_each_pair's_order": {"agree": 2, "disagree": 1}}, "PBE0-D3(BJ) against ωB97M-V": {"on_each_member's_sign": {"agree": 3, "disagree": 0}, "on_each_pair's_order": {"agree": 2, "disagree": 0, "too_close_to_tell": 1}, "mean_difference": -0.12, "mean_absolute_difference_as_percent_of_the_mean_size": 5.4, "mean_absolute_difference_in_changes_between_members_as_percent_of_their_mean_size": 62.5}, "r²SCAN-D4 against ωB97M-V": {"on_each_member's_sign": {"agree": 3, "disagree": 0}, "on_each_pair's_order": {"agree": 2, "disagree": 1}, "mean_difference": -0.24, "mean_absolute_difference_as_percent_of_the_mean_size": 10.9, "mean_absolute_difference_in_changes_between_members_as_percent_of_their_mean_size": 91.7}, "B2GP-PLYP-D3(BJ) against ωB97M-V": {"on_each_member's_sign": {"agree": 3, "disagree": 0}, "on_each_pair's_order": {"agree": 2, "disagree": 0, "too_close_to_tell": 1}, "mean_difference": -0.247, "mean_absolute_difference_as_percent_of_the_mean_size": 11.2, "mean_absolute_difference_in_changes_between_members_as_percent_of_their_mean_size": 66.7}, "CCSD(T) against ωB97M-V": {"on_each_member's_sign": {"agree": 3, "disagree": 0}, "on_each_pair's_order": {"agree": 2, "disagree": 0, "too_close_to_tell": 1}, "mean_difference": -0.0733, "mean_absolute_difference_as_percent_of_the_mean_size": 3.3, "mean_absolute_difference_in_changes_between_members_as_percent_of_their_mean_size": 62.5}}}, {"quantity": "the peak of the total cross section for ionisation by electrons, in Å²", "methods_and_checks": ["The binary-encounter-Bethe (BEB) model, on PySCF's Hartree–Fock orbitals with its threshold moved to DFT's ionisation energy, or on G₀W₀'s levels from ωB97X-D3(BJ). Both have core potentials beyond Ne. On 1 measured peak cross section of a transition metal's compound, BEB on Hartree–Fock's levels is off by 0.30 Å² (2.0%), but that is too few to judge."], "members": [{"member": "MoO2", "BEB on Hartree–Fock's levels": 7.2, "BEB on G₀W₀'s levels": 8.56}, {"member": "MoO2F", "BEB on Hartree–Fock's levels": 7.11, "BEB on G₀W₀'s levels": 8.53}, {"member": "MoO2F2", "BEB on Hartree–Fock's levels": 7.53, "BEB on G₀W₀'s levels": 9.1}], "agreement": {"BEB on G₀W₀'s levels against BEB on Hartree–Fock's levels": {"on_each_member's_sign": {"agree": 3, "disagree": 0}, "on_each_pair's_order": {"agree": 3, "disagree": 0}, "mean_difference": 1.45, "mean_absolute_difference_as_percent_of_the_mean_size": 19.9, "mean_absolute_difference_in_changes_between_members_as_percent_of_their_mean_size": 50.0}}}, {"quantity": "the mean static electronic polarisability, in Å³", "methods_and_checks": ["ωB97M-V without its VV10 term, in PySCF, with all electrons in x2c-TZVPPall and diffuse functions. The polarisability is the electronic part alone, from the dipole in small static fields. The check that follows covers only the members that are marked as within it. On 16 measured polarisabilities (of hydrides, halides, three metallocenes and OsO4), ωB97M-V is off by a mean of 0.31 Å³ (3.6%), which passes the limit of 6% that was set beforehand, as do its trends."], "members": [{"member": "MoO2", "ωB97M-V": 7.73}, {"member": "MoO2F", "ωB97M-V": 6.35}, {"member": "MoO2F2", "ωB97M-V": 6.16}]}]}